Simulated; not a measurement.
{"material": "amorphous SiO₂/largely crystalline HfO₂ with an oxide layer of 50% Nd and 50% W", "family": "dipole layers between amorphous silica and largely crystalline hafnia", "design": {"dopant": "W", "codopant": "Nd", "share": 50}, "added_cations_1e14_per_cm2": {"Nd": 3.63, "W": 3.63}, "method": "Learned potentials made this structure. NEP89 quenched the two films, and PET-MAD relaxed them, and then, with every mass set to 25 u, melted the middle of the stack at 5000 K, held it at 3200 K for 4.5 ps, cooled it to 1400 K in 9 ps and then to 100 K, and relaxed it. r²SCAN in our DFT code at 500 eV (PAW, Γ point, dipole correction) then relaxed it for up to 12 steps, towards 0.12 eV/Å. Atoms tagged 0 stayed where the potentials put them, and those tagged 2 moved as one body. The undoped stacks' and crystalline oxides' values were calculated beforehand in our DFT code, with the same PAW files. A threshold shift is the vacuum step of a blank, which is the same stack with a layer of HfO₂, less this stack's. The learned potential is poor for open 4f shells, so it melted La in place of Nd, and only the DFT relaxation tells the two apart. There Nd is trivalent, with its 4f electrons held in the core, so their levels are left out of the gap.", "check_against_measurements": "This method missed its check: for six elements, differences between mean shifts were 0.32 V off, where 0.25 was allowed and predicting no change gives 0.44. That supports a large change's direction, and not its size. The other quantities are unchecked. No measured shift was compared for Nd. No measured shift was compared for W.", "limits": "There is no silicon channel, gate metal or fixed charge, and the layer was put at the interface by hand. The potentials have no explicit long-range electrostatics. PET-MAD's energies favour large dipoles more than r²SCAN's do, so it probably exaggerates differences between layers. The slab's free faces can set its gap. The melt's height is fixed by an assumed volume for each oxide, which the added thickness mostly repeats.", "note": "This is one small glass. Its step scatters from glass to glass by 0.6 to 1.2 V, depending on the layer, so only the mean of many is a prediction. A state's shares are as our DFT code divides it among the atoms, and another division would give other shares.", "caution": "Some of these results are doubtful; see the notes after them.", "zero_of_the_shifts": "The blank only adds HfO₂ to HfO₂, which should shift nothing, yet its vacuum step lies 0.26 ± 0.05 V from that of the stack with no layer, for an unknown cause. So the zero of these shifts is unsure by about that much, and those from the blank were mostly more negative than the measured ones.", "threshold_shift_of_all_cells_V": {"mean": -0.322, "standard_error": 0.081, "cells": 128, "mean_from_the_stack_with_no_layer": -0.058}, "r2SCAN": {"vacuum_step_hafnia_less_silica_eV": -1.633, "slab_gap_eV": 3.205, "highest_filled_state_shares": {"O": 0.96, "Si": 0.0, "Hf": 0.01, "W": 0.01, "Nd": 0.02}, "lowest_empty_state_shares": {"O": 0.38, "Si": 0.0, "Hf": 0.11, "W": 0.48, "Nd": 0.02}, "threshold_shift_V": 0.717, "largest_force_left_eV_per_angstrom": 0.077, "dopants": {"Nd": {"effective_coordination_number": 6.2, "oxygen_bond_angstrom": 2.42, "share_of_its_oxygens_on_Si": 0.17, "share_of_its_oxygens_on_Hf": 0.54}, "W": {"effective_coordination_number": 4.6, "oxygen_bond_angstrom": 1.832, "share_of_its_oxygens_on_Si": 0.2, "share_of_its_oxygens_on_Hf": 0.4}}, "Si_O_Si_bridges": 45, "oxygens_on_one_Si": 6, "O_O_bonds": 0}, "structure_from_the_learned_potentials": {"cell_angstrom": [10.5, 10.5, 30.0], "elements": "O O O O O O O O O O Si O O Si O Si O Si Si Si O O Si O Si Si O O O O O O O O O Si Si Si Si O O O O Si Si Si Si O O O O O O Si O Si Si Si O Si Si O O O Si O O O O O O O O O Hf O O Hf O O O O Hf Hf O Hf Hf O O O O O O O Hf Hf Hf O O O Hf O O O O Hf O O O O O Hf Hf O O O O Hf O O O Hf Hf O O Hf Hf O O O Hf O Hf O O Hf Hf O Hf O Hf O O O O W Nd O O O O O W O W O O O Nd O O O O Nd Nd O W O O O", "tags": "11111101011001100110110011000111111010000000110010101101010001010100000021221212222211112112111112211221111222121222221121212211222221111121221111111111111111111111111111", "positions_angstrom": [[1.291, 6.63, 11.506], [3.562, 7.237, 12.452], [9.689, 9.971, 10.895], [1.43, 0.457, 9.834], [10.1, 4.718, 10.904], [1.232, 2.859, 13.486], [4.453, 9.65, 6.763], [0.132, 2.246, 11.135], [8.537, 1.467, 6.315], [9.058, 6.813, 11.006], [2.801, 6.063, 11.637], [7.376, 3.233, 5.002], [0.946, 4.693, 7.004], [2.729, 3.103, 12.797], [5.863, 0.159, 10.646], [6.876, 3.673, 8.925], [5.668, 2.308, 6.527], [6.17, 10.412, 12.238], [1.5, 2.03, 10.264], [7.638, 4.477, 6.043], [7.54, 4.698, 9.983], [6.974, 2.125, 9.4], [7.037, 1.801, 5.787], [3.736, 7.984, 8.822], [10.4, 2.294, 12.723], [10.461, 10.284, 9.525], [4.227, 7.091, 6.416], [0.634, 2.072, 6.595], [2.06, 8.692, 6.897], [9.907, 8.843, 13.433], [10.146, 5.754, 13.392], [3.558, 5.837, 10.196], [7.758, 10.374, 12.537], [2.707, 2.345, 11.332], [2.856, 4.682, 12.472], [10.15, 5.696, 7.027], [10.314, 6.083, 11.82], [1.544, 3.213, 7.333], [5.978, 0.838, 9.174], [6.539, 0.26, 5.41], [0.088, 8.867, 8.729], [5.784, 6.479, 8.392], [7.687, 3.846, 7.541], [4.573, 2.698, 7.653], [5.161, 7.497, 12.364], [4.674, 6.855, 9.54], [0.469, 8.68, 7.147], [9.09, 5.178, 5.902], [5.597, 7.257, 10.81], [5.279, 3.87, 8.567], [5.562, 8.993, 12.682], [10.352, 9.984, 6.371], [3.646, 2.63, 14.023], [9.332, 9.987, 12.481], [9.738, 0.863, 8.502], [9.281, 4.605, 14.158], [5.798, 6.813, 6.785], [8.963, 5.482, 10.0], [4.536, 1.378, 8.608], [9.944, 0.983, 6.901], [3.575, 8.362, 7.233], [5.8, 6.504, 13.467], [6.461, 5.6, 5.956], [2.801, 10.437, 13.85], [6.073, 9.755, 6.626], [5.418, 0.952, 13.238], [9.519, 5.755, 8.52], [6.605, 8.215, 6.474], [3.15, 3.108, 6.992], [6.627, 10.364, 8.042], [1.504, 2.949, 8.92], [10.481, 7.232, 6.63], [4.618, 1.421, 23.181], [5.815, 6.571, 18.668], [1.116, 8.142, 24.571], [1.114, 9.396, 22.987], [6.565, 2.856, 21.202], [6.365, 5.557, 23.47], [6.49, 8.775, 19.808], [1.118, 6.67, 23.183], [6.364, 4.183, 24.94], [8.112, 9.398, 22.988], [9.866, 5.559, 23.47], [4.618, 2.89, 24.572], [6.308, 0.197, 21.417], [1.016, 4.488, 20.469], [9.084, 4.665, 17.63], [9.773, 5.183, 21.376], [8.115, 6.673, 23.18], [8.945, 8.158, 20.27], [4.633, 1.414, 19.624], [1.119, 4.145, 22.991], [7.912, 4.662, 19.394], [10.22, 2.752, 20.635], [4.506, 6.176, 20.236], [1.748, 7.91, 21.223], [3.349, 1.09, 17.915], [2.868, 1.743, 24.998], [2.865, 4.184, 24.949], [8.404, 0.478, 19.142], [8.403, 3.575, 21.005], [9.861, 1.744, 24.998], [2.868, 6.994, 24.998], [6.316, 6.051, 21.261], [8.952, 6.688, 18.14], [7.496, 6.742, 19.733], [0.876, 6.708, 19.928], [6.365, 9.434, 24.946], [8.116, 1.426, 23.172], [4.616, 6.673, 23.179], [2.917, 0.233, 21.362], [9.863, 0.308, 23.471], [4.574, 2.756, 21.098], [6.364, 6.992, 24.997], [9.866, 6.994, 24.996], [4.622, 9.397, 22.986], [4.613, 4.145, 22.989], [2.865, 0.308, 23.47], [3.666, 8.065, 20.692], [2.354, 2.882, 20.851], [1.115, 1.421, 23.187], [4.673, 9.887, 20.472], [4.617, 8.142, 24.57], [9.856, 0.27, 21.412], [2.866, 9.435, 24.939], [8.116, 2.892, 24.567], [8.082, 9.909, 20.788], [4.653, 4.234, 19.842], [8.116, 4.15, 22.985], [6.37, 1.741, 24.995], [8.115, 8.142, 24.572], [9.864, 4.186, 24.942], [6.368, 0.305, 23.47], [2.714, 5.708, 21.346], [10.199, 1.243, 16.077], [10.378, 8.106, 18.729], [1.127, 1.136, 20.611], [7.284, 4.871, 16.571], [1.116, 2.894, 24.575], [2.484, 0.826, 16.084], [2.867, 5.556, 23.475], [9.861, 9.435, 24.943], [1.024, 9.266, 20.004], [4.12, 9.738, 18.504], [7.486, 0.243, 16.504], [2.666, 6.664, 16.912], [5.426, 3.691, 17.595], [8.607, 2.628, 17.66], [6.904, 7.393, 15.789], [3.209, 6.06, 18.493], [4.87, 1.568, 16.399], [10.15, 0.768, 13.196], [8.898, 0.811, 17.348], [9.239, 3.219, 13.312], [4.166, 0.747, 14.703], [4.976, 9.782, 15.258], [3.202, 3.113, 17.668], [4.918, 5.125, 15.75], [5.878, 8.908, 17.227], [0.416, 4.369, 18.474], [2.159, 5.38, 15.823], [1.493, 1.149, 18.703], [9.848, 4.46, 15.676], [0.794, 9.826, 15.079], [1.432, 3.118, 16.259], [7.725, 5.004, 14.075], [6.435, 5.839, 15.13], [9.846, 9.617, 17.458], [1.23, 7.778, 17.091], [3.921, 7.66, 16.227]]}, "structure_after_r2SCAN": {"cell_angstrom": [10.5, 10.5, 30.0], "elements": "O O O O O O O O O O Si O O Si O Si O Si Si Si O O Si O Si Si O O O O O O O O O Si Si Si Si O O O O Si Si Si Si O O O O O O Si O Si Si Si O Si Si O O O Si O O O O O O O O O Hf O O Hf O O O O Hf Hf O Hf Hf O O O O O O O Hf Hf Hf O O O Hf O O O O Hf O O O O O Hf Hf O O O O Hf O O O Hf Hf O O Hf Hf O O O Hf O Hf O O Hf Hf O Hf O Hf O O O O W Nd O O O O O W O W O O O Nd O O O O Nd Nd O W O O O", "tags": "11111101011001100110110011000111111010000000110010101101010001010100000021221212222211112112111112211221111222121222221121212211222221111121221111111111111111111111111111", "positions_angstrom": [[1.247, 6.787, 11.363], [3.496, 7.429, 12.286], [9.633, 9.986, 10.861], [1.417, 0.457, 9.861], [10.126, 4.781, 10.857], [1.133, 2.992, 13.402], [4.453, 9.65, 6.763], [0.074, 2.289, 11.052], [8.537, 1.467, 6.315], [9.006, 6.851, 10.943], [2.746, 6.201, 11.542], [7.376, 3.233, 5.002], [0.946, 4.693, 7.004], [2.629, 3.27, 12.714], [5.836, 0.113, 10.603], [6.876, 3.673, 8.925], [5.668, 2.308, 6.527], [6.143, 10.467, 12.194], [1.47, 2.04, 10.249], [7.638, 4.477, 6.043], [7.53, 4.697, 9.986], [6.972, 2.125, 9.404], [7.037, 1.801, 5.787], [3.736, 7.984, 8.822], [10.322, 2.38, 12.63], [10.454, 10.284, 9.521], [4.227, 7.091, 6.416], [0.634, 2.072, 6.595], [2.06, 8.692, 6.897], [9.816, 8.936, 13.402], [10.144, 5.827, 13.281], [3.577, 5.852, 10.171], [7.722, 10.53, 12.502], [2.654, 2.452, 11.296], [2.72, 4.849, 12.419], [10.15, 5.696, 7.027], [10.307, 6.181, 11.723], [1.544, 3.213, 7.333], [5.978, 0.838, 9.174], [6.539, 0.26, 5.41], [0.088, 8.867, 8.729], [5.784, 6.479, 8.392], [7.687, 3.846, 7.541], [4.573, 2.698, 7.653], [5.108, 7.603, 12.265], [4.683, 6.873, 9.52], [0.469, 8.68, 7.147], [9.09, 5.178, 5.902], [5.605, 7.372, 10.741], [5.279, 3.87, 8.567], [5.622, 9.033, 12.703], [10.352, 9.984, 6.371], [3.586, 2.804, 13.904], [9.27, 10.07, 12.436], [9.738, 0.863, 8.502], [9.192, 4.697, 13.96], [5.798, 6.813, 6.785], [8.938, 5.497, 9.983], [4.536, 1.378, 8.608], [9.944, 0.983, 6.901], [3.575, 8.362, 7.233], [5.625, 6.462, 13.268], [6.461, 5.6, 5.956], [2.643, 10.622, 13.573], [6.073, 9.755, 6.626], [5.323, 1.062, 13.068], [9.519, 5.755, 8.52], [6.605, 8.215, 6.474], [3.15, 3.108, 6.992], [6.627, 10.364, 8.042], [1.504, 2.949, 8.92], [10.481, 7.232, 6.63], [4.527, 1.65, 22.781], [5.695, 6.856, 18.297], [1.024, 8.371, 24.171], [1.022, 9.625, 22.588], [6.481, 3.049, 20.852], [6.273, 5.786, 23.071], [6.418, 9.029, 19.379], [1.027, 6.899, 22.783], [6.273, 4.412, 24.541], [8.02, 9.627, 22.588], [9.774, 5.788, 23.071], [4.526, 3.119, 24.173], [6.234, 0.394, 21.037], [0.942, 4.691, 20.106], [8.976, 4.813, 17.341], [9.686, 5.401, 20.986], [8.024, 6.902, 22.781], [8.844, 8.342, 19.872], [4.588, 1.602, 19.272], [1.027, 4.374, 22.591], [7.793, 4.865, 19.075], [10.134, 2.949, 20.29], [4.401, 6.364, 19.822], [1.655, 8.143, 20.811], [3.251, 1.276, 17.616], [2.776, 1.972, 24.598], [2.774, 4.413, 24.549], [8.397, 0.663, 18.813], [8.317, 3.766, 20.644], [9.769, 1.973, 24.598], [2.776, 7.223, 24.599], [6.215, 6.289, 20.873], [8.87, 6.845, 17.77], [7.389, 6.947, 19.339], [0.792, 6.913, 19.543], [6.274, 9.663, 24.546], [8.024, 1.655, 22.772], [4.524, 6.902, 22.779], [2.817, 0.432, 20.962], [9.772, 0.537, 23.072], [4.488, 2.979, 20.713], [6.273, 7.221, 24.598], [9.774, 7.223, 24.597], [4.53, 9.626, 22.586], [4.521, 4.374, 22.59], [2.774, 0.537, 23.071], [3.576, 8.258, 20.312], [2.274, 3.081, 20.469], [1.023, 1.65, 22.788], [4.6, 10.074, 20.093], [4.526, 8.371, 24.171], [9.764, 0.464, 21.038], [2.774, 9.664, 24.54], [8.024, 3.121, 24.167], [7.996, 10.084, 20.418], [4.629, 4.427, 19.439], [8.024, 4.379, 22.585], [6.279, 1.97, 24.596], [8.023, 8.372, 24.172], [9.772, 4.415, 24.542], [6.276, 0.534, 23.07], [2.628, 5.898, 20.96], [10.076, 1.482, 15.816], [10.281, 8.278, 18.325], [1.013, 1.339, 20.227], [7.186, 4.982, 16.343], [1.024, 3.123, 24.175], [2.363, 1.034, 15.801], [2.775, 5.785, 23.076], [9.769, 9.664, 24.543], [0.909, 9.469, 19.596], [3.992, 9.902, 18.164], [7.354, 0.331, 16.208], [2.563, 6.78, 16.551], [5.406, 3.673, 17.278], [8.338, 2.781, 17.36], [6.744, 7.504, 15.536], [3.052, 6.222, 18.168], [4.797, 1.678, 16.179], [10.107, 0.855, 13.118], [8.75, 0.997, 17.017], [9.121, 3.303, 13.132], [3.995, 0.885, 14.452], [4.725, 9.9, 15.053], [3.137, 3.276, 17.396], [4.818, 5.151, 15.561], [5.736, 9.052, 16.912], [0.331, 4.5, 18.129], [2.03, 5.474, 15.503], [1.338, 1.391, 18.323], [9.755, 4.508, 15.466], [0.655, 10.008, 14.97], [1.326, 3.265, 16.065], [7.668, 5.174, 13.87], [6.31, 5.921, 14.928], [9.76, 9.792, 17.063], [1.157, 7.963, 16.704], [3.879, 7.701, 15.888]]}, "notes_on_the_results": {"known_limit": "Where our DFT code holds a lanthanide's 4f shell in the core, it uses pslibrary's PAW files with an added f projector. That projector was set by agreement with VASP, so a repeat in VASP isn't wholly independent. "}, "run_times": ["melt and quench of 2 cells with the learned potential PET-MAD, 64 runs (170 atoms): 2,180 to 5,684 s each on 4 vCPUs (AMD EPYC, Intel Xeon).", "r²SCAN relaxation in our DFT code, 128 runs (170 atoms): 143 to 1,262 s each on 16 vCPUs (AMD EPYC, Intel Xeon).", "HSE06 single point in our DFT code, 4 runs (170 atoms): 430 to 771 s each on 16 vCPUs (AMD EPYC, Intel Xeon)."]}